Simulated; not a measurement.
{"property": "charge levels of a point defect", "host": "zinc-blende ZnSe", "formula": "ZnSe", "space_group": "F-43m", "defect": "a vacancy of Se", "symbol": "v_Se", "method": "The defects' values and the gaps are calculated by DFT, and not measured. The main ones are the hybrid HSE06's, with r²SCAN's beside them where those were obtained. The program is the DFT code, a plane-wave PAW code, at 420 eV, with one mean-value k-point in each supercell. In every functional the cell is held at r²SCAN's lattice, and the host's sites and the distances between them are r²SCAN's. At each charge r²SCAN relaxed many starts in the small cell (sites, bonds made or broken, spins and random moves), and the best of those in the main cell. HSE06 then relaxed the best few at the charges that might be stable, with further starts where a carrier might settle on one atom. Charged cells have Kumagai and Oba's correction (Phys. Rev. B 89, 195205), by our own code, with the static permittivity. Band edges are the perfect crystal's in the same functional, a hybrid's from a coarse mesh plus r²SCAN's change to a fine one, and they aren't shifted to the measured gap. As a check of the size, r²SCAN's lowest structures were relaxed again in the large cell. There is no spin–orbit coupling, dispersion term or vibrational energy. Each run's spin is collinear and fixed. Open shells with no net spin were tried only on dangling bonds in a covalent crystal, or where some moments had turned over by themselves. Holes on separate anions were mostly tried only with parallel spins, so their net spin is undecided.", "known_error": "Against 60 measured levels of pairs, most of them in Si and none a deep one in an oxide, this method's HSE06 missed by 0.09 eV on average and by at most 0.42, so close levels or spins may be in the wrong order, and 14 of the 60 came out metastable or at or beyond a band's edge. Against 18 measured binding energies HSE06 missed by 0.21 eV on average and by at most 0.74, nearly always binding too strongly. Other functionals' values weren't checked against measurements. Levels in wide-gap oxides and nitrides are probably less sure, since they move with the share of exact exchange. The large cell moved about 95% of r²SCAN's levels and bindings by 0.09 eV or less, though it tends to move a layered host's further. Searching 61 defects again, with three times the random moves, found a lower state in HSE06 for 5 of them, by 0.2 to 0.5 eV, and at 7 of 183 stable charges.", "definitions": "Each charge has the lowest sites, shape and spin that were found for it, so a level may join states on unlike sites. Levels are thermodynamic. Stable charges, structures and unlabelled values are HSE06's. A level at or just beyond an edge is of a localised state, and may lie inside the real gap, above all where HSE06's is too narrow. Another functional's values are for the same charges, from its own valence band, and may lie outside its own gap. They're left out where no such state was obtained in it, or its lowest isn't counted. A state isn't counted if a carrier has over 30% of its weight spread on the far half of the atoms, so shallow, hydrogen-like levels are missing, and such a donor or acceptor shows as charged across the gap. Nor is one in which the host breaks down at an extreme charge, by joining its anions with more holes than the parts bring or by further atoms leaving their sites, though most that have a milder charge's shape do count, as do most pairs with v_O at +2. Such states weren't searched in full. A state's energy is its cell's less the perfect cell's, with its electrons exchanged at the valence band's top and no reservoir for its atoms. Its nearest atoms are in Å from its middle. An atom's moment is the spin in its share of the cell, which can be a neighbour's dangling bond's. A small v is a vacancy.", "notes_with_values_in_HSE06_unless_they_name_another_method": [], "band_gap_eV": {"HSE06": 2.42, "r2SCAN": 1.87}, "stable_charges_in_HSE06": [2, 0], "charge_transition_levels": [{"transition": "(+2/0)", "above_valence_band_eV": {"HSE06": 1.41, "r2SCAN": 1.05, "r2SCAN_in_the_large_cell": 1.04}, "below_conduction_band_in_HSE06_eV": 1.01}], "levels_of_metastable_charges_between": [{"transition": "(+2/+1)", "above_valence_band_eV": {"HSE06": 1.88, "r2SCAN": 1.5, "r2SCAN_in_the_large_cell": 1.51}, "below_conduction_band_in_HSE06_eV": 0.53}, {"transition": "(+1/0)", "above_valence_band_eV": {"HSE06": 0.93, "r2SCAN": 0.59, "r2SCAN_in_the_large_cell": 0.58}, "below_conduction_band_in_HSE06_eV": 1.49}], "levels_at_or_just_beyond_an_edge_in_HSE06": [{"transition": "(0/-2)", "above_valence_band_eV": {"HSE06": 2.42, "r2SCAN": 1.94, "r2SCAN_in_the_large_cell": 1.94}, "below_conduction_band_in_HSE06_eV": 0.0}], "states": [{"method": "HSE06", "charge": 2, "stable_for_fermi_levels_eV": [0.0, 1.41], "net_spin_μB": 0, "structure": "A 4-fold site of Se is empty.", "energy_eV": {"HSE06": 5471.408}, "of_which_Kumagai_Oba_correction_eV": 0.363, "nearest_atoms": ["Zn 1.76 1.76 -1.76", "Zn -1.76 -1.76 -1.76", "Zn -1.76 1.76 1.76", "Zn 1.76 -1.76 1.76"]}, {"method": "HSE06", "charge": 1, "stable_for_fermi_levels_eV": null, "net_spin_μB": 1, "structure": "A 4-fold site of Se is empty. Its largest moments, in μB, are 0.37 on Zn, 0.12 on Zn, 0.11 on Zn and 0.10 on Zn.", "energy_eV": {"HSE06": 5473.29}, "of_which_Kumagai_Oba_correction_eV": 0.059}, {"method": "HSE06", "charge": 0, "stable_for_fermi_levels_eV": [1.41, 2.42], "net_spin_μB": 0, "structure": "A 4-fold site of Se is empty.", "energy_eV": {"HSE06": 5474.219}, "of_which_Kumagai_Oba_correction_eV": 0, "nearest_atoms": ["Zn -1.15 -1.14 -0.93", "Zn 0.95 -1.15 1.14", "Zn -1.15 0.94 1.15", "Zn 1.69 1.69 -1.69"], "next_state_found": {"method": "HSE06", "higher_by_eV": {"HSE06": 0.05}, "net_spin_μB": 0, "structure": "A 4-fold site of Se is empty. Of the host's other atoms, these have drawn together: Zn–Zn from 4.01 to 2.62 Å."}}, {"method": "HSE06", "charge": -1, "stable_for_fermi_levels_eV": null, "net_spin_μB": 1, "structure": "A 4-fold site of Se is empty. Of the host's other atoms, these have drawn together: Zn–Zn from 4.01 to 2.74 Å and Zn–Zn from 4.01 to 2.74 Å. Its largest moments, in μB, are 0.16 on Zn, 0.15 on Zn, 0.15 on Zn and 0.14 on Zn.", "energy_eV": {"HSE06": 5476.733}, "of_which_Kumagai_Oba_correction_eV": 0.177}, {"method": "HSE06", "charge": -2, "stable_for_fermi_levels_eV": null, "net_spin_μB": 0, "structure": "A 4-fold site of Se is empty. Of the host's other atoms, these have drawn together: Zn–Zn from 4.01 to 2.45 Å and Zn–Zn from 4.01 to 2.45 Å.", "energy_eV": {"HSE06": 5479.06}, "of_which_Kumagai_Oba_correction_eV": 0.6}], "search": {"charges_tried": [-4, -3, -2, -1, 0, 1, 2, 3, 4], "r2SCAN_relaxations_in_the_small_cell": 516, "r2SCAN_relaxations_in_the_main_cell": 55, "HSE06_relaxations": 10}, "host_crystal": {"lattice": "relaxed in r²SCAN", "primitive_cell_Å": ["2.8330 -2.8330 0.0000", "-2.8330 0.0000 -2.8330", "2.8330 2.8330 0.0000"], "atoms_Å": ["Zn 0.0000 0.0000 0.0000", "Se 1.4165 -1.4165 -1.4165"], "static_permittivity_in_r2SCAN_xx_yy_zz": [9.5, 9.5, 9.5], "supercells": {"small": {"atoms": 64, "nearest_image_Å": 11.3}, "main": {"atoms": 216, "nearest_image_Å": 17.0, "matrix": [[-3, 0, 3], [-3, 0, -3], [-3, -6, -3]], "k_point": [0.23, -0.23, -0.25]}, "large": {"atoms": 440, "nearest_image_Å": 23.7}}}, "run_times": ["search of many r²SCAN relaxations, four at a time, in the small cell, 9 runs (63 atoms): 1,118 to 2,755 s each on 16 vCPUs (AMD EPYC).", "r²SCAN relaxation, in the main cell: 73 s on 32 vCPUs (AMD EPYC).", "r²SCAN relaxation, in the main cell, 55 runs: 6 to 28 s each on one H100.", "HSE06 band edges, in the primitive cell (2 atoms): 11 s on 32 vCPUs (AMD EPYC).", "r²SCAN band edges, in the primitive cell, 2 runs (2 atoms): 5 to 31 s each on 32 vCPUs (AMD EPYC).", "HSE06 relaxation, in the main cell, 11 runs: 16 to 49 s each on one H100.", "r²SCAN relaxation, in the large cell, 6 runs: 13 to 35 s each on one H100."]}